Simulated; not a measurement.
{"formula": "Ag2TeO4", "space_group": "C2/m", "property": "plasma frequency and Fermi velocity", "method": {"name": "r²SCAN", "program": "The DFT code and BoltzTraP2 26.3.1", "known_error": "In our tests on 28 metals, its plasma frequencies missed the measured ones by 13% in the median and were mostly too high, most of all in the magnets Fe and FeSn, at 1.7 and 2.6 times the measured."}, "notes": ["BoltzTraP2 interpolated the bands from 1662 irreducible k-points. The sums over the Fermi surface are at 300 K, without spin–orbit coupling. The plasma frequency is Drude's, unscreened. All electrons are taken to have one mean free path λ, which isn't calculated. Correlations that make electrons heavier are left out.", "The remaining notes are on the crystal's structure and ground state.", "r²SCAN puts Cu's and Ag's filled d levels too high, so such a compound's gap is typically 0.8 to 1.5 eV too narrow, and can close."], "caution": "Some of these results are doubtful; see the notes after them.", "structure": {"cell": {"a": 12.601, "b": 3.087, "c": 5.212, "beta": 111.35}, "sites": [["Ag", "4i", 0.301, 0, 0.334], ["Te", "2a", 0, 0, 0], ["O", "4i", 0.1417, 0, 0.9636], ["O", "4i", 0.4508, 0, 0.7323]], "relaxed_in": "r²SCAN", "starting_structure": "a calculated one from the Alexandria database"}, "values": {"plasma_frequency_eV": 0.6, "rms_fermi_velocity_1e5_m_per_s": 1.91, "resistivity_times_mean_free_path_1e-16_ohm_m2": 366, "lowest_plasma_frequency_eV": 0.52, "highest_plasma_frequency_eV": 0.7, "resistivity_times_mean_free_path_along_best_axis_1e-16_ohm_m2": 281, "resistivity_times_mean_free_path_along_worst_axis_1e-16_ohm_m2": 436}, "ground_state": {"method": "r²SCAN", "program": "dft", "energy_above_hull_meV_per_atom": 44, "magnetic_order": "none"}, "notes_on_the_results": {"notes": ["The plasma frequency is 0.70 eV at 27° from [101], 0.55 along b and 0.52 at 20° from [10−1], with a root mean square of 0.60. On their own k-mesh, these sums have 0.050 states per eV and atom at the Fermi level.", "The resistivity times λ is 281 × 10⁻¹⁶ Ω m² at 29° from [101], 426 at 18° from [10−1] and 436 along b, with a harmonic mean of 366.", "In this method it has few carriers, whose number rests on a slight overlap of the bands, so these figures are only rough.", "The remaining notes are on the crystal's structure and ground state.", "The crystal lies 44 meV per atom above another structure of this formula, one from the Materials Project in space group C2/c."]}, "run_times": {"this_property": ["r²SCAN single point with band energies, 5 runs (7 atoms, 480 k-points): from 8 s (bands at 221 k-points) to 16 s (bands at 1,662 k-points) on 16 vCPUs (AMD EPYC), summing to 52 s.", "BoltzTraP2, band interpolation and Boltzmann transport, 3 runs (7 atoms): from 3 s (2 bands, 657 irreducible k-points) to 9 s (3 bands, 1,662 irreducible k-points) on 4 vCPUs (Intel Xeon), summing to 16 s.", "Together these used 15 vCPU-minutes."]}}